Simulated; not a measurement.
{"formula": "CsK2Sc(PO4)2", "space_group": "P-3m1", "property": "phonon spectrum", "method": {"name": "harmonic phonons by finite displacements in r²SCAN", "program": "The DFT code for the forces and phonopy 4.13 for the interpolation, with our own scripts for the force constants and sums", "known_error": "In our tests of r²SCAN on insulators without moments, the highest optical frequency at Γ, without any longitudinal shift, was typically 1.3% from the measured one (91 crystals) and the entropy at 298 K 1.2% (62), with nine in ten within about 6 and 4%, but one soft polar mode was 30% too low."}, "notes": ["The force constants are from frozen waves at 4 distinct wavevectors, on a superlattice that is at least 11 Å across.", "The LO–TO splitting is from Born charges and ε∞ found by perturbation theory with r²SCAN.", "The optical frequencies at Γ are without the shift of the longitudinal modes.", "The sums over the modes are given whether or not the crystal survives to each temperature, and leave out anharmonicity and thermal expansion.", "An instability between the calculated wavevectors could be missed, as could a weak one to a uniform strain.", "The Debye temperature is that of a Debye spectrum with the same mean frequency, and can lie far from the usual one, which rests on the sound waves.", "The dispersion's lines are in the reciprocal axes of the conventional cell, and run from Γ up to the wave that doubles the primitive cell. A point with * is interpolated, which is least sure for the lowest branches, and can make a real mode imaginary. At ζ = 0 the longitudinal modes have their shift for that direction.", "The remaining notes are on the crystal's structure and ground state.", "The gap in r²SCAN is typically 20 to 30% too narrow, by our tests."], "values": {"has_imaginary_modes": false, "highest_frequency_cm-1": 1168, "optical_frequencies_at_gamma_cm-1": [54, 54, 76, 76, 95, 99, 107, 125, 153, 153, 159, 159, 176, 176, 197, 197, 197, 232, 283, 283, 344, 384, 384, 419, 419, 525, 550, 577, 577, 586, 586, 962, 962, 969, 969, 980, 1004, 1096, 1160], "highest_longitudinal_frequency_at_gamma_cm-1": 1168, "frequencies_at_zone_boundary_cm-1": {"A": [34, 34, 58, 58, 63, 63, 89, 90, 103, 108, 125, 142, 142, 168, 168, 185, 185, 188, 188, 197, 243, 285, 285, 386, 386, 394, 417, 417, 547, 548, 575, 575, 587, 587, 962, 962, 970, 970, 994, 1004, 1160, 1168], "M": [56, 61, 61, 84, 88, 90, 101, 113, 132, 133, 137, 156, 165, 167, 173, 174, 202, 204, 210, 241, 247, 264, 276, 325, 377, 409, 410, 414, 530, 541, 573, 591, 596, 599, 963, 971, 976, 979, 986, 1100, 1114, 1134], "L": [57, 61, 67, 80, 91, 100, 100, 110, 120, 145, 145, 156, 162, 168, 168, 183, 192, 203, 215, 239, 241, 266, 275, 319, 378, 408, 408, 422, 528, 539, 573, 590, 590, 603, 962, 972, 979, 980, 985, 1093, 1111, 1138]}, "dispersion_cm-1": {"(ζ, 0, 0)": {"ζ = 0": [0, 0, 0, 54, 54, 76, 78, 95, 99, 107, 125, 153, 159, 159, 162, 176, 184, 197, 197, 197, 232, 283, 344, 370, 384, 410, 419, 419, 525, 550, 577, 577, 586, 588, 962, 962, 969, 980, 1004, 1092, 1096, 1160], "ζ = 1/4*": [49, 53, 61, 70, 89, 93, 93, 101, 104, 119, 131, 154, 157, 166, 174, 176, 185, 201, 203, 215, 221, 284, 308, 358, 381, 403, 414, 418, 525, 547, 570, 587, 592, 596, 961, 971, 972, 980, 992, 1098, 1104, 1148], "ζ = 1/2": [56, 61, 61, 84, 88, 90, 101, 113, 132, 133, 137, 156, 165, 167, 173, 174, 202, 204, 210, 241, 247, 264, 276, 325, 377, 409, 410, 414, 530, 541, 573, 591, 596, 599, 963, 971, 976, 979, 986, 1100, 1114, 1134]}, "(ζ, ζ, 0)": {"ζ = 0": [0, 0, 0, 54, 54, 76, 78, 95, 99, 107, 125, 153, 159, 159, 162, 176, 184, 197, 197, 197, 232, 283, 344, 370, 384, 410, 419, 419, 525, 550, 577, 577, 586, 588, 962, 962, 969, 980, 1004, 1092, 1096, 1160], "ζ = 1/3*": [46, 59, 59, 85, 92, 92, 115, 115, 133, 141, 150, 150, 169, 169, 184, 198, 198, 203, 218, 218, 231, 266, 301, 301, 381, 402, 402, 420, 533, 533, 578, 580, 603, 603, 969, 969, 973, 987, 987, 1108, 1108, 1123], "ζ = 1/2": [56, 61, 61, 84, 88, 90, 101, 113, 132, 133, 137, 156, 165, 167, 173, 174, 202, 204, 210, 241, 247, 264, 276, 325, 377, 409, 410, 414, 530, 541, 573, 591, 596, 599, 963, 971, 976, 979, 986, 1100, 1114, 1134]}, "(0, 0, ζ)": {"ζ = 0": [0, 0, 0, 54, 54, 76, 76, 95, 99, 125, 151, 153, 153, 159, 159, 176, 176, 197, 197, 197, 232, 283, 283, 384, 384, 396, 419, 419, 546, 550, 577, 577, 586, 586, 962, 962, 969, 969, 993, 1004, 1160, 1168], "ζ = 1/4*": [33, 33, 44, 44, 47, 75, 75, 95, 104, 125, 134, 146, 146, 166, 166, 179, 179, 194, 194, 197, 238, 284, 284, 385, 385, 395, 418, 418, 546, 549, 576, 576, 586, 586, 962, 962, 970, 970, 993, 1004, 1160, 1168], "ζ = 1/2": [34, 34, 58, 58, 63, 63, 89, 90, 103, 108, 125, 142, 142, 168, 168, 185, 185, 188, 188, 197, 243, 285, 285, 386, 386, 394, 417, 417, 547, 548, 575, 575, 587, 587, 962, 962, 970, 970, 994, 1004, 1160, 1168]}}, "density_of_states": {"bin_width_cm-1": 100, "percent_of_modes": [16, 26, 12, 6, 7, 12, 2, 0, 0, 12, 2, 5]}, "mean_frequency_cm-1": 406, "mean_frequency_by_element_cm-1": {"Cs": 70, "K": 133, "Sc": 288, "P": 643, "O": 472}, "debye_temperature_of_the_mean_frequency_K": 780, "widest_gap_cm-1": 354, "branch_groups": [{"branches": 21, "range_cm-1": [0, 247], "kinetic_energy_percent": {"O": 46, "K": 28, "Cs": 14}}, {"branches": 7, "range_cm-1": [264, 426], "kinetic_energy_percent": {"O": 66, "Sc": 32}}, {"branches": 2, "range_cm-1": [524, 550], "kinetic_energy_percent": {"O": 75, "P": 24}}, {"branches": 4, "range_cm-1": [570, 607], "kinetic_energy_percent": {"O": 66, "P": 31}}, {"branches": 8, "range_cm-1": [961, 1168], "kinetic_energy_percent": {"O": 69, "P": 31}}], "zero_point_energy_meV_per_atom": 75.6, "vibrational_free_energy_meV_per_atom": {"50 K": 75, "100 K": 73, "200 K": 61, "298 K": 41, "600 K": -53, "1000 K": -232}, "vibrational_entropy_J_per_K_mol_atoms": {"50 K": 2.4, "100 K": 7.3, "200 K": 15.9, "298 K": 22.5, "600 K": 36.7, "1000 K": 48.5}, "isochoric_heat_capacity_J_per_K_mol_atoms": {"50 K": 4.6, "100 K": 9.7, "200 K": 15.0, "298 K": 18.0, "600 K": 22.2, "1000 K": 23.8}, "isochoric_specific_heat_at_298_K_J_per_g_K": 0.565, "mean_on_site_force_constant_N_per_m": {"Cs": 44, "K": 47, "Sc": 257, "P": 1003, "O": 318}, "rms_displacement_along_one_axis_at_298_K_Å": {"Cs": 0.116, "K": 0.127, "Sc": 0.074, "P": 0.072, "O": 0.119}, "rms_displacement_along_one_axis_at_0_K_Å": {"Cs": 0.044, "K": 0.061, "Sc": 0.041, "P": 0.04, "O": 0.065}, "rms_displacement_by_axis_at_298_K_Å": {"Cs": {"c": 0.102, "perpendicular to c": 0.123}, "K": {"c": 0.161, "perpendicular to c": 0.105}, "Sc": {"c": 0.087, "perpendicular to c": 0.067}, "P": {"c": 0.079, "perpendicular to c": 0.068}, "O": {"c": 0.128, "perpendicular to c": 0.114}}}, "structure": {"cell": {"a": 5.507, "c": 7.863}, "sites": [["Cs", "1a", 0, 0, 0], ["K", "2d", "1/3", "2/3", 0.2563], ["Sc", "1b", 0, 0, 0.5], ["P", "2d", "1/3", "2/3", 0.7201], ["O", "2d", "1/3", "2/3", 0.9125], ["O", "6i", 0.1807, 0.8193, 0.6519]], "relaxed_in": "r²SCAN", "starting_structure": "a measured one from the Crystallography Open Database"}, "ground_state": {"method": "r²SCAN", "program": "dft", "energy_above_hull_meV_per_atom": 0, "magnetic_order": "none"}, "notes_on_the_results": {"notes": ["The zone's boundary is listed only where a wave doubles the cell. The softest mode there has 66% of its kinetic energy on O, 16% on Cs and 14% on K. O moves furthest."]}, "run_times": {"this_property": ["r²SCAN single point, 15 runs (14 atoms, 4×4×4 k-mesh): 11 to 18 s each on 4 vCPUs (AMD EPYC), summing to 3.8 min.", "r²SCAN single point, 34 runs (28 atoms, 32 k-points): 11 to 15 s each on 16 vCPUs (AMD EPYC), summing to 7.0 min.", "r²SCAN DFPT permittivity and Born charges with their ground state (14 atoms, 48 k-points, further k-points of its own for the field's response): 13 s on 16 vCPUs (AMD EPYC).", "phonopy, phonon spectrum and thermal properties from given force constants (14 atoms): 4 s on 4 vCPUs (AMD EPYC).", "phonopy, phonon density of states from given force constants (14 atoms): 3 s on 4 vCPUs (AMD EPYC).", "phonopy, phonon dispersion from given force constants (14 atoms): 1 s on 4 vCPUs (AMD EPYC).", "Together these used 2.2 vCPU-hours."]}}